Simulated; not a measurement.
{"formula": "ScGaO3", "space_group": "Pnma", "property": "electric field gradients and quadrupole couplings", "method": {"name": "r²SCAN", "program": "dft", "known_error": "In our tests on 74 crystals, 83 quadrupole couplings of various elements lay typically 10% from the measured ones, and within 25% four times in five, though small ones can be far off."}, "notes": ["The gradients are for atoms at rest. Vzz is the tensor's principal value of largest size. A coupling is the size of eQVzz/h, for the isotope's tabulated quadrupole moment Q (Stone, IAEA, INDC(NDS)-0833, 2021). A site's number counts its element's sites in the structure's order.", "The remaining notes are on the crystal's structure and ground state.", "The gap in r²SCAN is typically 20 to 30% too narrow, by our tests."], "caution": "Some of these results are doubtful; see the notes after them.", "values": {"sites": {"Sc": {"Vzz_1e21_V_per_m2": -4.66, "asymmetry": 0.86, "isotope": "45Sc", "quadrupole_coupling_size_MHz": 24.8, "highest_NQR_line_MHz": 4.89}, "Ga": {"Vzz_1e21_V_per_m2": 3.14, "asymmetry": 0.87, "Vzz_axis": "at 86° to its shortest bond (to O)", "isotope": "69Ga", "quadrupole_coupling_size_MHz": 13.0, "highest_NQR_line_MHz": 7.26}, "O1": {"Vzz_1e21_V_per_m2": 4.8, "asymmetry": 0.52, "isotope": "17O", "quadrupole_coupling_size_MHz": 2.97, "highest_NQR_line_MHz": 0.85}, "O2": {"Vzz_1e21_V_per_m2": 4.99, "asymmetry": 0.26, "isotope": "17O", "quadrupole_coupling_size_MHz": 3.09, "highest_NQR_line_MHz": 0.915}}}, "structure": {"cell": {"a": 5.335, "b": 7.483, "c": 5.013}, "sites": [["Sc", "4c", 0.0705, 0.25, 0.4746], ["Ga", "4a", 0, 0, 0], ["O", "4c", 0.4408, 0.25, 0.639], ["O", "8d", 0.1912, 0.5708, 0.6874]], "relaxed_in": "r²SCAN", "starting_structure": "a calculated one from the Materials Project"}, "ground_state": {"method": "r²SCAN", "program": "dft", "energy_above_hull_meV_per_atom": 56, "magnetic_order": "none"}, "notes_on_the_results": {"notes": ["By Löwdin's projections, Ga's p orbital along the axis of Vzz holds 0.45 electrons, and the two across it 0.47 each on average. These counts move charge from anions to cations, so they compare only between sites with like neighbours, and to about 0.03 electron. In our tests an imbalance of under 0.2 electron followed the gradient poorly.", "Where the asymmetry is near 1, Vzz's sign and axis say little.", "The remaining notes are on the crystal's structure and ground state.", "The crystal lies 56 meV per atom above another structure of this formula, one from the Materials Project in space group P6_3cm."]}, "run_times": {"this_property": ["r²SCAN single point with electric field gradients (20 atoms, 200 k-points): 16 s on 4 vCPUs (AMD EPYC).", "r²SCAN single point (20 atoms, 200 k-points): 21 s on 4 vCPUs (AMD EPYC).", "Together these used 2.5 vCPU-minutes."]}}